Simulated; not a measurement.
{"formula": "CuMnF6", "space_group": "P-1", "property": "electric field gradients and quadrupole couplings", "method": {"name": "r²SCAN+U (U = 3 eV on Cu and 1.7 eV on Mn)", "program": "dft", "known_error": "In our tests on 74 crystals, none a known magnet or with a U, 83 quadrupole couplings lay typically 10% from the measured ones, but small ones can be far off, and in four salts with nearly degenerate d orbitals Fe's Mössbauer splittings were mostly 1.6 to 3 times too large."}, "notes": ["The gradients are for atoms at rest. Vzz is the tensor's principal value of largest size. A coupling is the size of eQVzz/h, for the isotope's tabulated quadrupole moment Q (Stone, IAEA, INDC(NDS)-0833, 2021). A site's number counts its element's sites in the structure's order.", "The gradients are those of the magnetic state, whose order, uneven filling of the orbitals or slight distortion can give a site a gradient or an asymmetry that the structure's symmetry forbids. Where it makes a site's atoms differ, the largest is given. An NQR line leaves out the hyperfine field of that order, which would split it.", "The remaining notes are on the crystal's structure and ground state.", "In our tests on five chlorides and bromides, the gap in r²SCAN with a U was up to 1.5 eV too narrow. We have tested no fluoride, whose gap may be several eV too narrow.", "r²SCAN+U can choose the wrong magnetic order, or give one to a crystal that really has none.", "Where Cu is beyond divalent, the gap and the moments can be false: r²SCAN with a U gave both to LaCuO₃, whose films are paramagnetic metals (Wang et al., arXiv:2504.07369, 2025).", "With a U, an order of the d orbitals can distort a crystal far more than it really does."], "caution": "The crystal's structure or ground state is in some doubt; see the notes after the results.", "values": {"sites": {"Cu": {"Vzz_1e21_V_per_m2": 30.7, "asymmetry": 0.03, "Vzz_axis": "towards a neighbouring F", "isotope": "63Cu", "quadrupole_coupling_size_MHz": 163, "highest_NQR_line_MHz": 81.6}, "Mn": {"Vzz_1e21_V_per_m2": 3.79, "asymmetry": 0.07, "isotope": "55Mn", "quadrupole_coupling_size_MHz": 30.2, "highest_NQR_line_MHz": 9.06}, "F1": {"Vzz_1e21_V_per_m2": 16.7, "asymmetry": 0.3}, "F2": {"Vzz_1e21_V_per_m2": 15.8, "asymmetry": 0.2}, "F3": {"Vzz_1e21_V_per_m2": 16.0, "asymmetry": 0.23}}}, "structure": {"cell": {"a": 4.865, "b": 4.902, "c": 5.193, "alpha": 91.98, "beta": 116.09, "gamma": 119.06}, "sites": [["Cu", "1a", 0, 0, 0], ["Mn", "1g", 0, 0.5, 0.5], ["F", "2i", 0.1294, 0.8732, 0.7444], ["F", "2i", 0.1354, 0.7313, 0.2671], ["F", "2i", 0.4622, 0.6007, 0.7344]], "relaxed_in": "r²SCAN+U (U = 3 eV on Cu and 1.7 eV on Mn)", "starting_structure": "a calculated one from the Alexandria database"}, "ground_state": {"method": "r²SCAN+U", "program": "dft", "energy_above_hull_meV_per_atom": 0, "magnetic_order": "antiferromagnetic"}, "notes_on_the_results": {"notes": ["By Löwdin's projections, Cu's d orbitals hold 9.09 electrons, and dxy + dx²−y² − (dxz + dyz)/2 − dz² is +0.82, with z along the axis of Vzz. These counts move charge from anions to cations, so they compare only between sites with like neighbours, and to about 0.03 electron. A positive imbalance makes Vzz more positive, but uneven p orbitals, which aren't counted, often outweigh it.", "The remaining notes are on the crystal's structure and ground state.", "The crystal's relaxation began in space group R-3 with 8 atoms in the primitive cell, and didn't keep that symmetry.", "In rougher runs, whose k-points may differ, another magnetic order has nearly the lowest one's energy, and a gap in r²SCAN+U that is about 0.4 eV narrower.", "The electrons with a U may settle in several states, and this is the lowest that a search found in this cell."]}, "run_times": {"this_property": ["r²SCAN+U single point with electric field gradients (16 atoms, 224 k-points, spin-polarised): 27 s on 16 vCPUs (AMD EPYC).", "r²SCAN+U single point (16 atoms, 224 k-points, spin-polarised): 31 s on 16 vCPUs (AMD EPYC).", "Together these used 15 vCPU-minutes."]}}